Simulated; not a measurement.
{"formula": "Ag3Cu3P2S8", "space_group": "P1", "property": "Seebeck coefficient against doping and temperature", "of": {"carriers": "electrons"}, "method": {"name": "Boltzmann equation at a constant relaxation time, on HSE06's bands with spin–orbit coupling, as our own script fitted them to its levels and r²SCAN's", "program": "The DFT code and BoltzTraP2 26.3.1"}, "notes": ["BoltzTraP2 interpolated the bands from 314 k-points that symmetry leaves distinct, and misses further points near the edges by about 2 meV.", "Each mass is that of one parabolic band with as many electrons and the same conductivity or Seebeck coefficient.", "The values without an axis are for grains of all orientations side by side. In so low a symmetry the axes are the conductivity's principal ones, which are found anew at each doping and temperature.", "While one sign of carrier conducts, the coefficient depends on how the relaxation time changes with energy, and not on its length. The second set of values has scattering in proportion to the density of states, which in doped crystals missed measurements by more, nearly always falling short, and sometimes had the wrong sign.", "Doping only moves the Fermi level in the static crystal's bands, which is crude at 10²¹ per cm³. Phonon drag and polarons are left out, and whether the crystal can be so doped or so heated isn't calculated.", "The remaining notes are on the crystal's structure and ground state.", "r²SCAN puts Cu's and Ag's filled d levels too high, so such a compound's gap is typically 0.6 to 1.1 eV too narrow, and can close."], "caution": "Some of these results are doubtful; see the notes after them.", "values": {"net_doping_per_cm3": [1e+18, 1e+19, 1e+20, 1e+21], "seebeck_coefficient_microvolt_per_K": {"300 K": [-320, -142, -44, -45], "600 K": [-422, -233, -110, -81], "900 K": [-521, -329, -180, -105]}, "seebeck_coefficient_with_scattering_by_density_of_states_microvolt_per_K": {"300 K": [-267, -99, 7, 43], "600 K": [-357, -168, -17, 92], "900 K": [-428, -234, -64, 72]}, "seebeck_coefficient_by_axis_microvolt_per_K": {"best conducting": {"300 K": [-322, -144, -53, -59], "600 K": [-430, -243, -133, -97], "900 K": [-545, -354, -209, -121]}, "second": {"300 K": [-319, -141, -39, -39], "600 K": [-416, -227, -92, -76], "900 K": [-505, -312, -158, -102]}, "third": {"300 K": [-320, -142, -37, -9], "600 K": [-417, -227, -93, -37], "900 K": [-503, -310, -153, -60]}}, "conductivity_over_relaxation_time_1e18_per_ohm_m_s": {"300 K": [0.1, 0.99, 7.4, 25], "600 K": [0.089, 0.86, 6.0, 23], "900 K": [0.061, 0.58, 4.4, 20]}, "conductivity_over_relaxation_time_by_axis_1e18_per_ohm_m_s": {"best conducting": {"300 K": [0.11, 1.1, 8.9, 45], "600 K": [0.1, 0.99, 7.6, 39], "900 K": [0.075, 0.73, 5.9, 34]}, "second": {"300 K": [0.1, 0.96, 6.9, 17], "600 K": [0.085, 0.81, 5.4, 16], "900 K": [0.055, 0.53, 3.7, 14]}, "third": {"300 K": [0.094, 0.9, 6.4, 14], "600 K": [0.08, 0.77, 5.1, 13], "900 K": [0.052, 0.5, 3.5, 11]}}, "fermi_level_above_the_conduction_band_bottom_eV": {"300 K": [-0.03, 0.05, 0.25, 0.43], "600 K": [-0.12, 0.01, 0.2, 0.4], "900 K": [-0.26, -0.08, 0.13, 0.37]}, "conductivity_mass_in_electron_masses": {"300 K": [0.27, 0.28, 0.38, 1.1], "600 K": [0.32, 0.33, 0.47, 1.2], "900 K": [0.46, 0.48, 0.64, 1.4]}, "seebeck_mass_in_electron_masses": {"300 K": [0.26, 0.26, 0.32, 1.5], "600 K": [0.29, 0.3, 0.43, 1.4], "900 K": [0.41, 0.43, 0.58, 1.3]}, "highest_power_factor_over_relaxation_time_1e10_W_per_m_K2_s": {"300 K": 5.6, "600 K": 15, "900 K": 22}, "doping_at_that_power_factor_per_cm3": {"300 K": 6e+20, "600 K": 9e+20, "900 K": 8e+20}, "seebeck_coefficient_at_that_power_factor_microvolt_per_K": {"300 K": -53, "600 K": -84, "900 K": -112}, "with_a_coefficient_of_at_least_100_microvolt_per_K": {"highest_power_factor_over_relaxation_time_1e10_W_per_m_K2_s": {"300 K": 2.0, "600 K": 9.9}, "doping_at_that_power_factor_per_cm3": {"300 K": 1e+19, "600 K": 2e+20}, "seebeck_coefficient_at_that_power_factor_microvolt_per_K": {"300 K": -135, "600 K": -100}}, "gap_of_these_bands_eV": 2.34}, "structure": {"cell": {"a": 6.261, "b": 6.365, "c": 7.705, "alpha": 89.59, "beta": 89.63, "gamma": 89.48}, "sites": [["Ag", "1a", 0, 0, 0], ["Ag", "1a", 0.0079, 0.474, 0.7398], ["Ag", "1a", 0.4834, 0.2983, 0.4914], ["Cu", "1a", 0.0023, 0.4863, 0.2464], ["Cu", "1a", 0.4877, 0.8577, 0.7512], ["Cu", "1a", 0.494, 0.8416, 0.2468], ["P", "1a", 0.4944, 0.3482, 0.0019], ["P", "1a", 0.9805, 0.974, 0.4919], ["S", "1a", 0.313, 0.9351, 0.4967], ["S", "1a", 0.3624, 0.5026, 0.2161], ["S", "1a", 0.4001, 0.0326, 1.0012], ["S", "1a", 0.4005, 0.5022, 0.7772], ["S", "1a", 0.821, 0.363, 0.0141], ["S", "1a", 0.8521, 0.8471, 0.7159], ["S", "1a", 0.859, 0.8161, 0.278], ["S", "1a", 0.8894, 0.2846, 0.4752]], "relaxed_in": "r²SCAN", "starting_structure": "a calculated one from the Materials Project"}, "ground_state": {"method": "r²SCAN", "program": "dft", "energy_above_hull_meV_per_atom": 6, "magnetic_order": "none"}, "notes_on_the_results": {"notes": ["The bands are r²SCAN's, corrected by a fit to HSE06's own levels at 37 k-points. Near the edges the fit misses a point that is left out of it by about 7 meV, on average.", "The bands have a gap of 2.34 eV, against a gap of 1.46 eV in r²SCAN with spin–orbit coupling.", "Within 0.3 eV of their bottom, the conduction bands have minima at Γ (one valley).", "The highest power factor is sought among the dopings of 10¹⁷ to 10²¹ per cm³ that give the coefficient the carriers' own sign, and leave the Fermi level within 0.5 eV of the gap. At 300 and 600 K its coefficient is under 100 μV/K in size, so the carriers' own conduction of heat would leave a poor thermoelectric."], "on_the_method": {"known_error": "In our only tests with gaps over 1 eV in r²SCAN, on three oxides and TiCoSb, whose gaps reach 2.2 eV, it fell short of all 14 measured coefficients, typically by a third."}}, "run_times": {"this_property": ["r²SCAN+SOC single point with band energies, 8 runs (16 atoms, 36 k-points): from 23 s (bands at 12 k-points) to 72 s (bands at 62 k-points) on 16 vCPUs, summing to 6.3 min.", "Gaussian-process model of a hybrid's correction to the bands, 3 runs: 4 s each on 4 vCPUs (AMD EPYC), summing to 12 s.", "HSE06+SOC single point with band energies, 3 runs (16 atoms, 12 k-points, light settings): from 1.7 min (bands at 9 k-points) to 3.4 min (bands at 12 k-points) on 32 vCPUs, summing to 7.8 min.", "BoltzTraP2, band interpolation and Boltzmann transport (16 atoms, 22 bands, 314 irreducible k-points): 6 s on 4 vCPUs (AMD EPYC).", "BoltzTraP2, band interpolation and search for valleys (16 atoms, 22 bands, 314 irreducible k-points): 5 s on 4 vCPUs (AMD EPYC).", "Together these used 5.9 vCPU-hours."]}}